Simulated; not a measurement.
{"formula": "SrMg2Zn2In2", "space_group": "R-3m", "property": "Bader charges", "method": {"name": "r²SCAN, with Bader's analysis of the density", "program": "our DFT code", "known_error": "In our tests on over 100 crystals, our DFT code's and VASP's mean charges of an element differed by 0.01 e in the median, and by about 0.3 e at most, in perchlorates, where our DFT code's match a calculation with all the electrons."}, "notes": ["A Bader charge is not an oxidation state: in a salt it's usually smaller, and in an alloy it also counts how the atoms share the space.", "Our own script averages the atoms' charges, and gives any maximum of the density on a bond between two like atoms of a non-metal or metalloid to those atoms.", "Electrons between the atoms, as in an electride, count as an atom's unless the density has a maximum there."], "values": {"mean_charges_e": {"Sr": 1.38, "Mg": 1.41, "Zn": -0.56, "In": -1.54}, "mean_basin_volumes_Å3": {"Sr": 21.6, "Mg": 8.7, "Zn": 25.4, "In": 39.8}}, "structure": {"cell": {"a": 4.628, "c": 27.377}, "sites": [["Sr", "3a", 0, 0, 0], ["Mg", "6c", 0, 0, 0.1362], ["Zn", "6c", 0, 0, 0.4193], ["In", "6c", 0, 0, 0.2489]], "relaxed_in": "r²SCAN", "starting_structure": "a calculated one from the Alexandria database"}, "ground_state": {"method": "r²SCAN", "program": "our DFT code", "energy_above_hull_meV_per_atom": 66, "magnetic_order": "none"}, "run_times": {"this_property": ["Our DFT code, r²SCAN single point with Bader charges (7 atoms, 578 k-points): 18 s on 4 vCPUs (AMD EPYC)."]}}